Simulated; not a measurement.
{"fragment": "CH2C", "formula": "C2H2", "face": "NiAl(100)", "about": "Part of a network of reactions for the thermal atomic layer deposition of NiAl on itself. The slab was cut from the crystal at rev-vdW-DF2's lattice (a = 2.881 Å), and is 8.6 Å thick, with its lowest 57% of atoms held and Al outermost. In rev-vdW-DF2 its surface energy is 26% above that of the lowest face that was tried, (110), at chemical potentials midway between those of the film's equilibria with its two neighbouring solids. In rev-vdW-DF2's tests of this slab with Cl, CO and an adatom, a finer k-mesh than the energies' moved an energy of adsorption by up to 0.02 eV (1.4%), a wider cell (where the site was the same) by 0.007 eV (0.4%), and more held layers by 0.03 eV (1.9%), where the percentages are of those energies' mean size.", "method": "Plane-wave PAW DFT. rev-vdW-DF2 made the structures and vibrations, from starts that learned potentials proposed, and r²SCAN+rVV10, optB88-vdW and RPBE are single points on those structures. optB88-vdW is close kin to rev-vdW-DF2, so their agreement shows little, and RPBE has no dispersion, so it binds large fragments too weakly. A star marks what is adsorbed. Each fragment is alone in its cell on a clean face, where a film that grows is crowded and rough. Energies are electronic, with no zero-point energy unless they say so. The slab is Al48Ni36, with its lowest 48 atoms held, in a cell of 1.00 nm² by 25 Å, with a dipole correction. Its k-mesh is 2×2 shifted for structures and 3×3 shifted for energies, which are extrapolated from a Gaussian smearing of 0.2 eV. Each energy had a search for lower electronic states. rev-vdW-DF2's also tested for a magnet, and the other methods have spin only where it found one. Free molecules and solids were relaxed in rev-vdW-DF2 too, in cells and meshes of their own, and each method has one cutoff for them and the slab. Atoms count as bonded within 1.22 times the sum of their covalent radii plus 0.1 Å, and hollows of different stacking aren't told apart. Wavenumbers are with the slab held still, so by the reduced mass the stretch of a bond to one of its atoms is too low, by up to about half where that atom is much the lighter.", "search": "The learned potential PET-MAD relaxed 40 starts, which were made by docking it at random sites. It then tried 16 changes to the lowest. Another learned potential relaxed 96 more starts. DFT relaxed 2 of the proposed structures.", "known_errors": ["Against 9 binding energies of H, O and small molecules on Ru, Rh and Ir, derived from measurements, the mean absolute error was 0.33 eV (29% of the mean size) in rev-vdW-DF2, 0.49 (43%) in r²SCAN+rVV10, 0.33 (29%) in optB88-vdW and 0.29 (25%) in RPBE. In rev-vdW-DF2, all of them were too strong. RPBE's error is mostly that of NH₃ and two alkanes, which it binds too weakly or not at all. In rev-vdW-DF2, 7 differences between them of over 0.2 eV (0.61 on average) were 25% off, and 100% had the right sign. So rev-vdW-DF2 missed our pass mark (0.2 eV and 25%, with differences under 50% off and 85% right in sign). Trends between faces are barely tested. No measured case had a halogen, a precursor or a large ligand, or was on Mo or a compound.", "A random 75 early fragments were searched again, about three times as hard and from another seed. In rev-vdW-DF2 that found a state over 0.1 eV lower (3% of a mean formation energy) in 6 of them, by at most 0.8 eV. The larger ones among them had had about 50 to 65 starts on PET-MAD, where later ones have 112."], "formation_energy_eV": {"reaction": "2 CH4(g) → CH2C* + 3 H2(g)", "rev-vdW-DF2": 1.94, "r²SCAN+rVV10": 2.12, "optB88-vdW": 1.88, "RPBE": 2.59, "range": "0.71 eV, 33% of their mean size (0.24 eV without RPBE)", "signs": "agree"}, "in_rev-vdW-DF2": {"bonded": "C to 4 Al and 1 Ni; C to 1 Al", "bonds_to_the_slab_Å": {"C1–Al(s)": [1.99, 2.12, 2.13, 2.4], "C1–Ni(s)": [2.34], "C2–Al(s)": [2.02]}, "own_bonds_Å": {"C1–C2": 1.52, "C2–H3": 1.1, "C2–H4": 1.1}, "bader_charge_e": -2.45, "bader_charges_e": {"C1": -1.86, "C2": -0.58, "H3": -0.0, "H4": -0.0}, "work_function_eV": {"clean": 4.22, "with_it": 4.19}, "d_band_centre_of_the_bonded_atoms_when_clean_eV": -1.98, "largest_move_of_a_slab_atom_Å": 0.22, "poses_and_their_eV_above_it_on_the_structures_mesh": [["C to 4 Al and 1 Ni; C to 1 Al", 0.0], ["C to 2 Al", 0.33]], "structure_Å": "C1 0.00 0.00 0.78; C2 -0.22 1.14 1.76; H3 -1.12 1.07 2.39; H4 0.64 1.42 2.38; Ni(s) -0.07 0.29 -1.54; Al(s) 0.37 -1.81 0.04; Al(s) -0.45 2.25 0.09; Al(s) 1.88 0.47 -0.09; Al(s) -1.92 -0.29 -0.08"}, "run_times": ["a search for a fragment's poses with the learned potential PET-MAD (88 atoms): 162 s on 16 vCPUs (AMD EPYC).", "relaxations with a learned potential, and not DFT (88 atoms): 18 s on one shared H100.", "rev-vdW-DF2 relaxation of a slab, 3 runs (84 to 88 atoms): 53 to 90 s each on 16 vCPUs (AMD EPYC, Intel Xeon).", "rev-vdW-DF2 single point on a slab, with a search for lower electronic states, 3 runs (84 to 88 atoms): 25 to 516 s each on 16 vCPUs (AMD EPYC, Intel Xeon).", "r²SCAN+rVV10 single point on a slab, with a search for lower electronic states, 2 runs (84 to 88 atoms): 122 to 214 s each on 16 vCPUs (AMD EPYC, Intel Xeon).", "optB88-vdW single point on a slab, with a search for lower electronic states, 2 runs (84 to 88 atoms): 37 to 99 s each on 16 vCPUs (AMD EPYC, Intel Xeon).", "RPBE single point on a slab, with a search for lower electronic states, 2 runs (84 to 88 atoms): 50 to 58 s each on 16 vCPUs (Intel Xeon).", "rev-vdW-DF2 force constants of an adsorbate by finite differences in the DFT code (88 atoms): 462 s on 16 vCPUs (AMD EPYC)."]}